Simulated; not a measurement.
{"formula": "VCrIrAl", "space_group": "F-43m", "property": "Mössbauer parameters", "of": {"nucleus": "193Ir"}, "method": {"name": "r²SCAN", "program": "dft", "known_error": "In our tests its isomer shifts missed 7 measured ones by 0.12 mm/s on average, of a range of 2.5, but none was in an alloy."}, "notes": ["The parameters are for atoms at rest. They are calculated with harder PAW data than usual. Velocities are for the γ ray of 73 keV.", "The hyperfine field rests on the calculated magnetic order, leaves out its orbital and dipolar parts, which can be as large, and isn't given as a value. It has hardly been tested at this nucleus, and may be several times off.", "The isomer shift is against Ir metal, from the density at the nucleus by a straight line that is fitted to the measured shifts of 7 sites. So few sites make the known error itself unsure, and five of them are complex ions, which we calculated in salts of our own choice.", "The values leave out spin–orbit coupling.", "The remaining notes are on the crystal's structure and ground state.", "r²SCAN puts the magnetic metals Cr, Fe and Co too low in energy beside many of their compounds, so one that has been made can seem unstable, most of all where that element is among its competing phases.", "r²SCAN can give a metal moments that are too large, or that the real one lacks, and can choose the wrong order."], "structure": {"cell": {"a": 5.981}, "sites": [["V", "4a", 0, 0, 0], ["Cr", "4c", 0.25, 0.25, 0.25], ["Ir", "4d", 0.75, 0.75, 0.75], ["Al", "4b", 0.5, 0.5, 0.5]], "relaxed_in": "r²SCAN", "starting_structure": "a calculated one from the Open Quantum Materials Database"}, "values": {"sites": {"Ir": {"isomer_shift_mm_per_s": 0.91, "quadrupole_splitting_mm_per_s": 0, "contact_hyperfine_field_T": null}}}, "ground_state": {"method": "r²SCAN", "program": "dft", "energy_above_hull_meV_per_atom": 48, "magnetic_order": "ferrimagnetic"}, "notes_on_the_results": {"notes": ["At Ir the calculation gives a contact hyperfine field of −15.4 T, counted as positive along the crystal's net spin moment.", "By Löwdin's projections, Ir's d orbitals hold 8.01 electrons. These counts move charge from anions to cations, so they compare only between sites with like neighbours, and to about 0.03 electron."]}, "run_times": {"this_property": ["r²SCAN single point with electric field gradients (4 atoms, 27×27×27 k-mesh, spin-polarised, 800 eV cutoff): 1.7 min on 16 vCPUs (AMD EPYC).", "r²SCAN single point with electric field gradients (4 atoms, 19×19×19 k-mesh, spin-polarised, 800 eV cutoff): 1.9 min on 4 vCPUs (AMD EPYC).", "r²SCAN single point (4 atoms, 16×16×16 k-mesh, spin-polarised): 53 s on 4 vCPUs (AMD EPYC).", "Together these used 38 vCPU-minutes."]}}